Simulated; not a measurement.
{"formula": "Ag3AuF8", "space_group": "C222", "property": "lattice thermal conductivity", "of": {"temperature_K": 300}, "method": {"name": "harmonic phonons by finite displacements in r²SCAN", "program": "Our DFT code for the forces and phonopy 4.13 for the interpolation, with our own scripts for the force constants and sums", "known_error": "In our tests of r²SCAN, 11 of 136 crystals with a measured structure had an imaginary mode, and in 7 crystals whose lowest mode was at 20i to 73i cm⁻¹, VASP's lay within 9 cm⁻¹ of it."}, "notes": ["The electrons are smeared by 0.15 eV, which weakens any anomaly that comes from the Fermi surface.", "The k-points can move a metal's low modes far: in our tests a denser mesh raised one by half in one metal, and made a large imaginary one real in another.", "The spectrum is that of this magnetic state, and weak moments that the real metal lacks could hide an instability.", "Wavevectors q are in the reciprocal axes of the conventional cell.", "The values leave out spin–orbit coupling.", "The remaining notes are on the crystal's structure and ground state.", "Without a U, r²SCAN can turn an insulating oxide or halide with moments into a metal.", "r²SCAN can give a metal moments that are too large, or that the real one lacks, and can choose the wrong order."], "values": {"conductivity_W_per_m_K": null}, "structure": {"cell": {"a": 5.413, "b": 11.318, "c": 6.567}, "sites": [["Ag", "2a", 0, 0, 0], ["Ag", "4k", 0.25, 0.25, 0.7465], ["Au", "2d", 0, 0, 0.5], ["F", "4g", 0, 0.195, 0], ["F", "4h", 0, 0.2399, 0.5], ["F", "8l", 0.2511, 0.4958, 0.7112]], "relaxed_in": "r²SCAN", "starting_structure": "a calculated one from the Alexandria database"}, "ground_state": {"method": "r²SCAN", "program": "our DFT code", "energy_above_hull_meV_per_atom": 116, "magnetic_order": "antiferromagnetic"}, "notes_on_the_results": {"notes": ["No conductivity was calculated, since the Boltzmann equation needs every phonon to be real.", "There are imaginary modes at 4 of the 6 wavevectors that were calculated. The lowest calculated mode is 13i cm⁻¹ at q = (0, 0, 1/2). It has 71% of its kinetic energy on Au and 24% on F, and moves the atoms mostly along a. So in r²SCAN the crystal would distort at 0 K, but that functional can invent such a mode in a magnetic metal. In our test it gave a stable ferromagnet (hcp Co) a mode of about 250i cm⁻¹ in two codes, where PBEsol has a real one at 266 cm⁻¹."]}, "run_times": {"this_property": ["Our DFT code, r²SCAN single point, 125 runs (spin-polarised): from 95 s (24 atoms, 192 k-points) to 13 min (48 atoms, 96 k-points) on 16 vCPUs, summing to 13 h.", "Our DFT code, r²SCAN single point, 59 runs (48 atoms, 192 k-points, spin-polarised): 3.1 to 15 min each on 32 vCPUs, summing to 7.7 h.", "phonopy, phonon spectrum and thermal properties from given force constants (12 atoms): 1 s on 4 vCPUs (AMD EPYC).", "phonopy, phonon density of states from given force constants (12 atoms): 1 s on 4 vCPUs (AMD EPYC).", "Together these used 447 vCPU-hours."]}}